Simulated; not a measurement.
{"material": "amorphous Ga₀.₈Si₀.₂O₁.₆ on 4H-SiC", "family": "amorphous insulators on GaN and silicon carbide", "design": {"channel": "4H-SiC", "host": "Ga", "guest": "Si", "share": 0.2, "nitrogen": 0}, "what": "one cell of amorphous Ga₀.₈Si₀.₂O₁.₆", "formula": "Ga36O72Si9", "method": "Quenched from the melt with the learned potential PET-MAD, which also gave the vibrations, and relaxed with its cell in r²SCAN (our DFT code). The gap with vibrations is from one snapshot, so its difference from the gap at rest is noisy. A gap is at Γ. It passes over one filled level for every 20 anions, and up to as many empty ones that are spread over fewer than ten atoms. The optical permittivity is from r²SCAN in VASP.", "check_against_measurements": {"summary": "Barriers for holes were compared with 18 photoemission values from three groups, mostly of simple oxides on GaN. A change of insulator within one group's values was 0.63 eV off, against 1.03 eV for predicting no change, but among the metal oxides alone it was hardly better than predicting no change. Barriers for electrons failed the same check (1.6 eV off, no better than no change), and oxynitrides, the interface's own dipole and the other properties are unchecked.", "properties": {"barrier for holes": {"bar": "missed, with an error in a change of 0.63 eV, where 0.5 was allowed and predicting no change gives 1.03", "least_change_taken_as_resolved": "0.65 eV"}}, "failed": {"barrier for electrons": "an error in a change of 1.63 eV, against a bar of 0.50 and 1.60 for predicting no change"}}, "known_limit": "Against 12 measured cases on GaN and SiC, ten of this method's conduction edges were within about 0.8 eV, as often high as low. MgO's was about 3 eV too low, and that of an oxide of Al and Ti 1.5 eV too high. So a change in the barrier for electrons between insulators was no better than predicting none.", "caveats": ["By our own rule, a cell is partly crystallised if its cations' strongest Bragg peak is over half a perfect crystal's. Glassy ones have 0.15 to 0.4 of it, and some lie between.", "The hybrid's gaps of these glasses can miss those of real films by about 2 eV either way. Silica's is 9.9 eV against a measured 8.9 (Afanas'ev and Stesmans, 2000), and MgO's barriers on GaN are 2.3 eV for holes and 0.1 for electrons, against a measured 1.2 and 2.8 (Supardan and colleagues, 2019)."], "quench_ps": 14.1, "partly_crystallised": false, "density_g_cm3": 4.185, "optical_permittivity_zz": 2.958, "gap_ev": {"r2scan": 3.096, "hse06": 4.254, "dielectric_dependent_pbe0": 5.892, "dielectric_dependent_pbe0_with_vibrations": 5.752}, "cations": {"Ga": {"anions_around": 4.361, "median_bond_angstrom": 1.879}, "Si": {"anions_around": 4.0, "median_bond_angstrom": 1.62}}, "largest_force_left_ev_angstrom": 0.026, "structure_from_learned_potential": {"lattice_angstrom": [[11.594, 0.0, 0.0], [0.0, 11.594, 0.0], [0.0, 0.0, 11.594]], "sites_fractional": [["O", 0.1909, 0.2937, 0.2364], ["O", 0.3763, 0.9423, 0.845], ["O", 0.4675, 0.2546, 0.5596], ["O", 0.8283, 0.262, 0.3567], ["Ga", 0.0968, 0.1602, 0.8601], ["Ga", 0.7063, 0.5044, 0.3624], ["Ga", 0.2037, 0.5694, 0.013], ["Ga", 0.6559, 0.4582, 0.053], ["O", 0.2569, 0.4587, 0.9205], ["O", 0.4607, 0.5746, 0.8599], ["O", 0.8772, 0.2731, 0.7862], ["Ga", 0.1021, 0.4186, 0.2723], ["Si", 0.4696, 0.9474, 0.4799], ["O", 0.0999, 0.7126, 0.714], ["Ga", 0.6165, 0.258, 0.4909], ["Ga", 0.3852, 0.1929, 0.437], ["Ga", 0.4132, 0.4127, 0.9438], ["O", 0.9673, 0.6752, 0.5376], ["O", 0.7972, 0.0334, 0.7258], ["Ga", 0.0305, 0.7479, 0.8631], ["O", 0.3797, 0.3282, 0.8041], ["Ga", 0.6575, 0.7033, 0.5433], ["O", 0.3564, 0.4162, 0.1269], ["Ga", 0.8418, 0.5462, 0.9052], ["O", 0.802, 0.1985, 0.1095], ["O", 0.6473, 0.4131, 0.4812], ["Ga", 0.8362, 0.2479, 0.9444], ["Si", 0.9516, 0.9768, 0.4713], ["O", 0.8173, 0.0084, 0.4568], ["O", 0.3166, 0.5268, 0.6904], ["O", 0.6071, 0.9636, 0.4636], ["O", 0.3996, 0.0394, 0.4072], ["O", 0.0418, 0.3146, 0.3859], ["Ga", 0.8183, 0.3219, 0.2084], ["O", 0.1154, 0.535, 0.1427], ["O", 0.9169, 0.4985, 0.7672], ["O", 0.7179, 0.0057, 0.2216], ["O", 0.9551, 0.1309, 0.9335], ["O", 0.3183, 0.6554, 0.0865], ["Ga", 0.5513, 0.6581, 0.9681], ["Ga", 0.0169, 0.9953, 0.0123], ["Ga", 0.7519, 0.2028, 0.7228], ["O", 0.5082, 0.8041, 0.9703], ["Si", 0.9717, 0.5548, 0.1438], ["O", 0.3727, 0.7379, 0.7137], ["O", 0.5328, 0.5933, 0.6372], ["O", 0.6304, 0.3425, 0.7116], ["O", 0.1608, 0.0772, 0.9814], ["Ga", 0.2366, 0.3957, 0.7686], ["O", 0.669, 0.6499, 0.3981], ["Ga", 0.1778, 0.5914, 0.6378], ["Ga", 0.0774, 0.7988, 0.5735], ["Si", 0.9121, 0.3368, 0.4399], ["O", 0.5443, 0.5792, 0.1079], ["O", 0.6016, 0.1864, 0.3566], ["O", 0.2956, 0.1092, 0.7058], ["O", 0.6982, 0.8263, 0.6248], ["O", 0.3483, 0.1859, 0.1196], ["Ga", 0.3266, 0.8114, 0.5847], ["Ga", 0.9439, 0.9893, 0.7499], ["O", 0.7563, 0.0052, 0.0001], ["Ga", 0.1787, 0.0743, 0.5992], ["O", 0.9332, 0.0129, 0.1485], ["Ga", 0.2341, 0.6575, 0.3564], ["O", 0.8063, 0.4005, 0.9927], ["O", 0.3957, 0.2974, 0.3219], ["O", 0.1105, 0.3055, 0.8092], ["O", 0.1502, 0.7083, 0.9578], ["Ga", 0.6302, 0.0754, 0.9364], ["O", 0.9302, 0.6417, 0.2452], ["O", 0.6911, 0.5845, 0.9456], ["O", 0.7507, 0.589, 0.6192], ["Ga", 0.2534, 0.0644, 0.1104], ["Ga", 0.1303, 0.1748, 0.3603], ["O", 0.5056, 0.0296, 0.0089], ["O", 0.2308, 0.1816, 0.4849], ["Ga", 0.7183, 0.979, 0.5926], ["O", 0.1127, 0.5452, 0.3737], ["O", 0.0039, 0.876, 0.3876], ["O", 0.0395, 0.0843, 0.4688], ["O", 0.0945, 0.8804, 0.1008], ["O", 0.0018, 0.906, 0.8731], ["Ga", 0.9846, 0.364, 0.7101], ["Ga", 0.643, 0.4743, 0.6306], ["Si", 0.4328, 0.9185, 0.9723], ["Ga", 0.6878, 0.0595, 0.3593], ["Ga", 0.9626, 0.6044, 0.3949], ["Ga", 0.8903, 0.6308, 0.678], ["O", 0.6967, 0.1988, 0.877], ["O", 0.3619, 0.5779, 0.3293], ["O", 0.9517, 0.4179, 0.1889], ["Si", 0.425, 0.6113, 0.7276], ["Ga", 0.0868, 0.9077, 0.2569], ["O", 0.4267, 0.8157, 0.4624], ["O", 0.1972, 0.7818, 0.2637], ["Ga", 0.2255, 0.7879, 0.0964], ["O", 0.0672, 0.0869, 0.7187], ["O", 0.9612, 0.9113, 0.6], ["O", 0.5139, 0.1101, 0.7755], ["O", 0.1978, 0.9105, 0.58], ["O", 0.8701, 0.4735, 0.4113], ["Ga", 0.4087, 0.562, 0.1848], ["Si", 0.8013, 0.0513, 0.1232], ["O", 0.1634, 0.0538, 0.2511], ["O", 0.9102, 0.3165, 0.5745], ["O", 0.2119, 0.6967, 0.5175], ["Si", 0.3315, 0.2973, 0.2003], ["O", 0.8841, 0.7033, 0.8195], ["O", 0.4396, 0.9565, 0.6229], ["Ga", 0.492, 0.2594, 0.7185], ["Si", 0.4034, 0.0299, 0.7401], ["O", 0.3258, 0.9169, 0.0698], ["O", 0.6861, 0.1515, 0.5887], ["O", 0.1216, 0.447, 0.6546], ["O", 0.707, 0.4371, 0.2149], ["O", 0.5493, 0.3628, 0.99], ["O", 0.9392, 0.5977, 0.0187]]}, "structure_after_r2scan": {"lattice_angstrom": [[11.852, 0.064, 0.083], [0.064, 11.587, 0.031], [0.083, 0.031, 11.311]], "sites_fractional": [["O", 0.1928, 0.2927, 0.2343], ["O", 0.378, 0.9432, 0.8488], ["O", 0.4687, 0.2562, 0.5561], ["O", 0.8339, 0.2649, 0.3529], ["Ga", 0.0986, 0.1599, 0.861], ["Ga", 0.7118, 0.509, 0.363], ["Ga", 0.2043, 0.5712, 0.0097], ["Ga", 0.652, 0.4545, 0.0535], ["O", 0.2575, 0.4603, 0.9167], ["O", 0.4594, 0.574, 0.8578], ["O", 0.8735, 0.276, 0.7867], ["Ga", 0.1041, 0.4177, 0.2707], ["Si", 0.4693, 0.9518, 0.4772], ["O", 0.0996, 0.7127, 0.7164], ["Ga", 0.6141, 0.2601, 0.4818], ["Ga", 0.3776, 0.1962, 0.4409], ["Ga", 0.4122, 0.4126, 0.9421], ["O", 0.9652, 0.6783, 0.5388], ["O", 0.796, 0.0381, 0.7263], ["Ga", 0.0255, 0.7454, 0.866], ["O", 0.3787, 0.3273, 0.8019], ["Ga", 0.6565, 0.7057, 0.5491], ["O", 0.3556, 0.4143, 0.1214], ["Ga", 0.8393, 0.5442, 0.9066], ["O", 0.8039, 0.1928, 0.1096], ["O", 0.649, 0.4147, 0.4799], ["Ga", 0.8337, 0.2427, 0.9445], ["Si", 0.9495, 0.9771, 0.4743], ["O", 0.8166, 0.0036, 0.4579], ["O", 0.318, 0.5277, 0.6854], ["O", 0.6046, 0.9687, 0.4657], ["O", 0.404, 0.0465, 0.402], ["O", 0.0429, 0.3156, 0.3857], ["Ga", 0.821, 0.325, 0.2008], ["O", 0.116, 0.5332, 0.1408], ["O", 0.9177, 0.4982, 0.7673], ["O", 0.7215, 0.9954, 0.2219], ["O", 0.9541, 0.1231, 0.9245], ["O", 0.3172, 0.6536, 0.084], ["Ga", 0.5519, 0.6545, 0.9656], ["Ga", 0.0197, 0.993, 0.015], ["Ga", 0.751, 0.208, 0.7203], ["O", 0.5083, 0.8004, 0.9703], ["Si", 0.9753, 0.5536, 0.1414], ["O", 0.3709, 0.7391, 0.7099], ["O", 0.5324, 0.5959, 0.633], ["O", 0.6281, 0.3441, 0.7149], ["O", 0.1579, 0.0794, 0.9861], ["Ga", 0.2364, 0.3934, 0.7665], ["O", 0.6765, 0.655, 0.3998], ["Ga", 0.1793, 0.593, 0.6406], ["Ga", 0.0747, 0.8016, 0.5753], ["Si", 0.9137, 0.3381, 0.4377], ["O", 0.5412, 0.5761, 0.1094], ["O", 0.614, 0.191, 0.3428], ["O", 0.2911, 0.1099, 0.7136], ["O", 0.6902, 0.8298, 0.6318], ["O", 0.3471, 0.1836, 0.114], ["Ga", 0.3231, 0.8134, 0.5788], ["Ga", 0.9401, 0.9991, 0.7606], ["O", 0.7614, 0.9999, 0.9969], ["Ga", 0.1797, 0.0718, 0.6049], ["O", 0.9335, 0.0106, 0.1509], ["Ga", 0.2309, 0.6521, 0.3571], ["O", 0.8037, 0.3958, 0.9993], ["O", 0.3936, 0.2967, 0.3199], ["O", 0.1096, 0.3066, 0.813], ["O", 0.1474, 0.7102, 0.9595], ["Ga", 0.6354, 0.0687, 0.9371], ["O", 0.9343, 0.643, 0.2427], ["O", 0.6902, 0.5808, 0.9437], ["O", 0.7473, 0.5905, 0.6274], ["Ga", 0.2545, 0.0624, 0.1117], ["Ga", 0.1269, 0.1743, 0.3618], ["O", 0.5125, 0.024, 0.0117], ["O", 0.2263, 0.1794, 0.4879], ["Ga", 0.7166, 0.9807, 0.5954], ["O", 0.1113, 0.5438, 0.3756], ["O", 0.0077, 0.8732, 0.3941], ["O", 0.0315, 0.086, 0.4636], ["O", 0.1006, 0.8828, 0.1042], ["O", 0.0005, 0.9037, 0.8765], ["Ga", 0.9866, 0.3636, 0.712], ["Ga", 0.6419, 0.4762, 0.6319], ["Si", 0.4367, 0.9167, 0.9758], ["Ga", 0.6899, 0.059, 0.3585], ["Ga", 0.9641, 0.6052, 0.3955], ["Ga", 0.8872, 0.6309, 0.6775], ["O", 0.6956, 0.1963, 0.8789], ["O", 0.3566, 0.5715, 0.3314], ["O", 0.9548, 0.4173, 0.1861], ["Si", 0.4228, 0.6122, 0.723], ["Ga", 0.0952, 0.906, 0.2643], ["O", 0.426, 0.8215, 0.4566], ["O", 0.2007, 0.78, 0.2661], ["Ga", 0.2277, 0.7879, 0.0946], ["O", 0.0656, 0.0889, 0.7182], ["O", 0.9608, 0.9146, 0.6071], ["O", 0.5105, 0.1107, 0.7745], ["O", 0.1956, 0.9115, 0.5784], ["O", 0.8717, 0.476, 0.413], ["Ga", 0.4059, 0.5589, 0.1837], ["Si", 0.8041, 0.045, 0.1231], ["O", 0.1665, 0.0522, 0.2552], ["O", 0.9136, 0.3163, 0.5756], ["O", 0.2102, 0.6992, 0.5173], ["Si", 0.3304, 0.2949, 0.1965], ["O", 0.8822, 0.705, 0.8202], ["O", 0.4324, 0.9604, 0.6214], ["Ga", 0.4946, 0.2606, 0.7185], ["Si", 0.4011, 0.033, 0.7425], ["O", 0.3291, 0.9161, 0.0739], ["O", 0.6853, 0.1561, 0.5851], ["O", 0.1239, 0.4485, 0.6548], ["O", 0.7098, 0.4393, 0.2149], ["O", 0.5479, 0.3637, 0.9862], ["O", 0.9434, 0.5936, 0.0123]]}, "run_times": ["r²SCAN and HSE06 on the channel's crystal in our DFT code (8 atoms): 8 s on 16 vCPUs (Intel Xeon).", "melt, quench and vibrations of the glass with PET-MAD, 6 runs (117 atoms): 2,373 to 4,207 s each on 4 vCPUs (AMD EPYC).", "r²SCAN relaxation of the glass in our DFT code, 6 runs (117 atoms): 227 to 546 s each on 16 vCPUs (AMD EPYC, Intel Xeon).", "levels of the glass in our DFT code, once with HSE06 and twice with dielectric-dependent PBE0, 6 runs (117 atoms): 322 to 567 s each on 16 vCPUs (AMD EPYC).", "melt and quench of the insulator on the channel with PET-MAD, 10 runs (297 atoms): 1,371 to 3,341 s each on 16 vCPUs (AMD EPYC).", "r²SCAN relaxation of the stack in our DFT code, 10 runs (393 atoms): 191 to 1,178 s each on 16 vCPUs (AMD EPYC, Intel Xeon)."]}